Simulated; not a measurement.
{"formula": "Ca5SnSe6", "space_group": "C2/m", "property": "Mössbauer parameters", "of": {"nucleus": "119Sn"}, "method": {"name": "r²SCAN+rVV10", "program": "dft", "known_error": "In our tests its isomer shifts missed 27 measured ones by 0.12 mm/s on average, and its splittings were typically a quarter off, and too large for tin(II)."}, "notes": ["The parameters are for atoms at rest. Velocities are for the γ ray of 23.87 keV. The splitting has the sign of eQVzz, for the excited level's tabulated quadrupole moment Q of −132 mb (Stone, IAEA, INDC(NDS)-0833, 2021).", "The isomer shift is against CaSnO₃ or SnO₂, from the density at the nucleus by a straight line that is fitted to the measured shifts of 27 sites. How well it ranks similar crystals hasn't been tested.", "Spin–orbit coupling is left out, which can move the gradients at and beside Sn. In our tests it moved some heavy elements' by next to nothing, and Bi's in Bi₂Se₃ by over half.", "The remaining notes are on the crystal's structure and ground state.", "The gap in r²SCAN+rVV10 is typically 20 to 30% too narrow, by our tests."], "structure": {"cell": {"a": 7.272, "b": 12.596, "c": 7.268, "beta": 109.49}, "sites": [["Ca", "2a", 0, 0, 0], ["Ca", "4g", 0, 0.3353, 0], ["Ca", "4h", 0, 0.1672, 0.5], ["Sn", "2d", 0, 0.5, 0.5], ["Se", "4i", 0.2464, 0, 0.7521], ["Se", "8j", 0.2471, 0.1687, 0.2476]], "relaxed_in": "r²SCAN+rVV10", "starting_structure": "a calculated one from the Alexandria database"}, "values": {"sites": {"Sn": {"isomer_shift_mm_per_s": 4.04, "quadrupole_splitting_mm_per_s": -0.03, "Vzz_1e21_V_per_m2": 0.34, "asymmetry": 0.13, "Vzz_axis": "towards a neighbouring Se"}}}, "ground_state": {"method": "r²SCAN+rVV10", "program": "dft", "energy_above_hull_meV_per_atom": 26, "magnetic_order": "none"}, "notes_on_the_results": {"notes": ["By Löwdin's projections, Sn's valence shell holds 1.92 s and 1.64 p electrons, of which the p orbital along the axis of Vzz holds 0.54 electrons, and the two across it 0.55 each on average. These counts move charge from anions to cations, so they compare only between sites with like neighbours, and to about 0.03 electron. In our tests an imbalance of under 0.2 electron followed the gradient poorly. In a few test crystals an s electron was worth about +3.6 mm/s of shift, and a p electron −0.4."]}, "run_times": {"this_property": ["r²SCAN+rVV10 single point with electric field gradients (12 atoms, 5×5×5 k-mesh): 9 s on 16 vCPUs (AMD EPYC).", "r²SCAN+rVV10 single point (12 atoms, 5×5×5 k-mesh): 16 s on 16 vCPUs (AMD EPYC).", "Together these used 6.7 vCPU-minutes."]}}